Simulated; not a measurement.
{"reaction": "[ZrCl(H₂O)₇]³⁺ + Cl⁻ ⇌ [ZrCl₂(H₂O)₆]²⁺ + H₂O", "what": "Binding of Cl⁻, to give Zr(IV) with 2 × chloride, at a net charge of +2", "ligand": {"name": "chloride", "as_a_neutral_molecule": "HCl", "SMILES_without_its_movable_protons,_and_with_its_donors_numbered": "[Cl-:1]"}, "about": "An equilibrium in water at 25 °C and infinite dilution, of the sort that decides what wet etches, cleans and polishes dissolve and keep in solution. A complex here has one central atom, and is given in its lowest form found, with whatever number of bound waters that has. Ions and ligands are crossed to fill series, so many of these species would really precipitate, polymerise or react further, or form too slowly to be seen, and none of that is considered.", "series": ["Binding of Cl⁻, to give M(IV) with 2 × chloride, at a net charge of +2", "Binding of L, with a charge of −1, to give Zr(IV) with 2 × L, at a net charge of +2", "Binding of Cl⁻, to give Zr(IV) with n × chloride, at a net charge of +4 − n"], "method": {"solvent": "There are two models of the water, both inside a continuum. The fuller one gives each solute 12 explicit outer waters, beyond any that are bound to its centre. The other has no outer waters. The continuum has no hydrogen bonds, and hydrates small or highly charged ions too weakly, so without outer waters a reaction that neutralises charge is often too favourable by many powers of ten.", "structures": "The learned potential OrbMol-v2, with a cheap continuum and corrections from DFT, searched the number of bound waters, the donors, the protons' places, the shape and the conformation. The lowest forms were then relaxed in B3LYP-D4 by PySCF, in C-PCM water with SMD's radii, with def2-SVP on H to F, def2-TZVP on heavier atoms (less the main groups' f functions), and diffuse functions on N, chalcogens and halogens. They were ranked by their free energy in ωB97M-V, the main method, less 8 kJ/mol for each bound water, which is our estimate of its gain from outer waters. The lowest was given outer waters, as were any close second and any likely form with one or two more bound waters, which may last only among outer ones. The lowest of those was then taken, by that method and the potential's vibrations, or by DFT's own where those were in doubt. It's used in every method. The model with no outer waters uses the form from which that cluster was begun, which needn't be its own lowest. Except under its clusters, a species is described below as it is with no outer waters.", "outer_waters": "The learned potential searched about 250 arrangements of the outer waters on that form, and B3LYP-D4 relaxed the whole of the likeliest cluster in which the solute keeps its protons and ligands. Its vibrations are from one-sided differences of DFT's forces, less the potential's estimate of their anharmonic error. A solute X has the chemical potential of X(H₂O)₁₂, less that of (H₂O)₁₂ at a twelfth of the liquid's concentration. One minimum so stands for the liquid's many arrangements. Bound waters may come off as it relaxes, which leaves more than 12 outer ones, and those further ones are subtracted at water's own chemical potential. The solute's conformation isn't searched again among the waters, so it may keep an inner hydrogen bond that they would really open. A free ligand, or an ion with only water's ligands, usually has the mean of two or three independent searches. Any CCSD(T) value with outer waters is ωB97M-V's, plus what CCSD(T) changes in the reaction without them, in which each proton is for this counted as H₃O⁺ less H₂O. There is none if a species has another form among the waters.", "free_energies": "All methods share the terms for nuclear motion: a rigid rotor with B3LYP-D4's unscaled harmonic vibrations, from differences of its forces, with Grimme's free-rotor entropy for modes under about 100 cm⁻¹. Small imaginary wavenumbers, which waters' nearly free turns often give, count as real. The terms include the spin's multiplicity and the symmetry number, which for a complex and its clusters is that of its donors on the nearest ideal polyhedron, halved if it's chiral and its ligand isn't. A linear complex has the whole molecule's, if that is larger. Other forms, conformers and orbital degeneracy aren't counted. Solutes are at 1 mol/L, and water is the pure liquid.", "stand_ins": "So it searched again, with a closed-shell element standing in for the centre, for the outer waters of [ZrCl(H₂O)₇]³⁺, and for the outer waters of [ZrCl₂(H₂O)₆]²⁺. DFT relaxed both results with the real element, and the second was taken if it was clearly lower or a new form.", "energies": "Final energies are single points by PySCF, in the def2-TZVPD basis with density fitting, in SMD's continuum of water at 25 °C, with SMD18's radii for Br and I and at least 2 Å for each metal. Elements past Kr have def2's scalar-relativistic core potentials, and there is no other relativity, no spin–orbit coupling and no counterpoise correction. The second continuum is C-PCM, with 1.2 times the van der Waals radii (1.32 Å for H, and at least 2.4 Å for metals) and no surface tensions. The values in a vacuum are on the same structures. There most ions with two or more negative charges don't bind their last electrons, which only the basis holds in. CCSD(T) is a composite estimate of its basis limit in a vacuum, with ωB97M-V's solvation energy added: Hartree–Fock in quadruple zeta, MP2's correlation extrapolated from triple and quadruple zeta (both by PySCF), and Psi4's DLPNO-CCSD(T) less its local MP2 in triple zeta, with its normal cut-offs, but for a tight one on pairs and looser ones on triples. The bases are jun-cc-pV(n+d)Z for H, B to F and Al to Cl, cc-pwCVnZ for the d block, and aug-cc-pwCVnZ less its highest diffuse shell for the heavier p block, with core potentials from Cu on. The d block's outer cores and the heavier p block's d shells are correlated, and other cores are frozen. On 14 small reactions of ours, the local approximation was 0.014 eV (0.6% of their mean size) from canonical CCSD(T) on average, and at most 0.04 eV (3%), and bound every complex a little too weakly. ", "water": "With outer waters, a water molecule's chemical potential is the step from (H₂O)₁₂ to (H₂O)₁₃, by the means of about 16 searches of each. Without them, it's that of one molecule in the continuum, at 55.34 mol/L.", "properties": "Charges, spins and Wiberg's bond orders are of ωB97M-V's orbitals in SMD, in intrinsic atomic orbitals that are built on the free atoms' Hartree–Fock orbitals. The frontier levels are that calculation's too, where the lowest empty one is often a diffuse state, and the dipole is about the centre of mass.", "tests": "Of 464 species that were searched again with twice the starts, 13 came out over 14 kJ/mol lower with outer waters, which is 2.5 powers of ten in a constant, and 13 as much higher. The largest fall was 25 kJ/mol. Of 925 searches of outer waters on ions that had several, 1 ended over 25 kJ/mol above their middle one, or the lower of two. Such a stray is left out, but wouldn't be noticed in a complex with a ligand, which nearly always has only one. In 189 reactions with no outer waters, ωB97M-V/def2-QZVPPD was 2.9 kJ/mol from the main method on average (4.2% of their free energies' mean size). In 189 reactions with no outer waters, ωB97M-V by Psi4 was 0.9 kJ/mol from the main method on average (1.3% of their free energies' mean size).", "runs": "The runs below include those on rival forms, whose warnings needn't apply to the forms that are used."}, "results": [{"model": "with 12 outer waters", "equation": "[ZrCl(H₂O)₇]³⁺ + Cl⁻ ⇌ [ZrCl₂(H₂O)₆]²⁺ + H₂O", "known_error": "Against 553 binding constants that were measured, or follow from measured constants, ωB97M-V's values with 12 outer waters were 2.5 powers of ten off on average (50% of their mean size), with a mean error of +1.8. The other methods' average misses were: PBE0-D3(BJ) 3.3, r²SCAN-D4 2.9, CCSD(T) 2.5 (on 131). Between like-charged cases that differ only in the ion or the ligand, the 2741 changes were off by 67% of their measured mean size, and 92% of the 1754 of a power of ten or more had the right sign. Within one oxidation state, the 2708 changes were off by 67% of their measured mean size, and 92% of the 1736 of a power of ten or more had the right sign. The check of ωB97M-V, whose marks were 2 powers of ten, 50% and 85%, was missed. For the 270 with a ligand that we class, like this one, as binding by one donor, the mean error was +0.3, with a standard deviation of 1.9. For the 51 with this case's charges, the mean error was +0.3, with a standard deviation of 2.1. For the 8 with this ion, the mean error was −1.1, with a standard deviation of 2.5. For the 39 with this ligand, the mean error was −1.0, with a standard deviation of 2.0.", "scatter": "Independent searches of one solute's outer waters scatter by about 6 kJ/mol, which here is a standard deviation of about 1.5 in the value.", "log₁₀ K of binding": {"ωB97M-V": -5.6, "PBE0-D3(BJ)": -3.9, "r²SCAN-D4": -5.1, "CCSD(T)": -3.4}, "agreement": "The 4 methods agree in sign, and span 2.2, or 39% of ωB97M-V's value. They share the structures and the model of the water, whose errors aren't in that spread."}, {"model": "with no outer waters", "equation": "[ZrCl(H₂O)₇]³⁺ + Cl⁻ ⇌ [ZrCl₂(H₂O)₆]²⁺ + H₂O", "known_error": "Against 553 binding constants that were measured, or follow from measured constants, ωB97M-V's values with no outer waters were 9.3 powers of ten off on average (185% of their mean size), with a mean error of +9.3. The other methods' average misses were: PBE0-D3(BJ) 10.0, r²SCAN-D4 10.1, LC-ωPBE-D3(BJ) 10.4, CCSD(T) 9.1 (on 188). Between like-charged cases that differ only in the ion or the ligand, the 2741 changes were off by 121% of their measured mean size, and 93% of the 1754 of a power of ten or more had the right sign. Within one oxidation state, the 2708 changes were off by 120% of their measured mean size, and 93% of the 1736 of a power of ten or more had the right sign. The check of ωB97M-V, whose marks were 2 powers of ten, 50% and 85%, was missed. For the 270 with a ligand that we class, like this one, as binding by one donor, the mean error was +6.9, with a standard deviation of 5.1. For the 51 with this case's charges, the mean error was +10.5, with a standard deviation of 5.4. For the 8 with this ion, the mean error was +14.1, with a standard deviation of 4.7. For the 39 with this ligand, the mean error was +8.3, with a standard deviation of 4.2.", "log₁₀ K of binding": {"ωB97M-V": 8.9, "PBE0-D3(BJ)": 10.0, "r²SCAN-D4": 9.7, "LC-ωPBE-D3(BJ)": 9.4, "CCSD(T)": 11.2}, "agreement": "The 5 methods agree in sign, and span 2.3, or 26% of ωB97M-V's value. They share the structures and the model of the water, whose errors aren't in that spread.", "in_another_continuum": {"ωB97M-V in C-PCM": 11.8}}], "free_energy's_parts_kJ_per_mol": {"ωB97M-V energy in a vacuum": -1188.0, "ωB97M-V SMD solvation": 1142.8, "B3LYP-D4 nuclear motion, with spin and symmetry": -5.4, "total with no outer waters": -50.6, "ωB97M-V change to the model with outer waters": 82.8, "total with 12 outer waters": 32.2}, "species": [{"species": "[ZrCl(H₂O)₇]³⁺", "spin": "singlet", "coordination_number": 8, "shape": "dodecahedral", "bonds_to_the_centre": [{"donor": "Cl", "B3LYP-D4_lengths_Å": [2.467], "ωB97M-V_bond_orders": [0.83]}, {"donor": "H₂O", "B3LYP-D4_lengths_Å": [2.206, 2.214, 2.234, 2.266, 2.268, 2.28, 2.293], "ωB97M-V_bond_orders": [0.44, 0.43, 0.4, 0.39, 0.39, 0.38, 0.35]}], "ωB97M-V_charges_e": {"Zr": 1.76, "Cl": -0.45, "H₂O, on average": 0.24}, "most_positive_proton": {"on": "O", "ωB97M-V_charge_e": 0.458, "B3LYP-D4_bond_length_Å": 0.973}, "ωB97M-V_levels_eV": {"highest filled": -11.206, "lowest empty": -0.223}, "ωB97M-V_dipole_D": 17.39, "ωB97M-V_SMD_solvation_energy_kJ_per_mol": -1944.3, "CCSD_T1_diagnostic": 0.0141, "B3LYP-D4_zero_point_energy_kJ_per_mol": 467.6, "symmetry_number": 1, "searched": {"relaxations by the learned potential": 264, "constitutions ranked by DFT": 8, "forms that DFT began to relax": 6}, "other_forms": [{"form": "[ZrCl(H₂O)₈]³⁺", "spin": "singlet", "shape": "tricapped trigonal prismatic", "donors": {"Cl": 1, "H₂O": 8}, "free_energy_above_it_with_no_outer_waters_kJ_per_mol": {"ωB97M-V": 21.2, "PBE0-D3(BJ)": 27.4, "r²SCAN-D4": 20.9, "LC-ωPBE-D3(BJ)": 27.7}}, {"form": "[ZrCl(H₂O)₆]³⁺", "spin": "singlet", "shape": "capped trigonal prismatic", "donors": {"Cl": 1, "H₂O": 6}, "free_energy_above_it_with_no_outer_waters_kJ_per_mol": {"ωB97M-V": 13.7, "PBE0-D3(BJ)": 7.3, "r²SCAN-D4": 14.1, "LC-ωPBE-D3(BJ)": 8.2}}], "forms_compared_with_outer_waters": {"about": "Each is from its own search, and as DFT left it. Their free energies are by ωB97M-V and the learned potential's vibrations, and are unsure by about 10 kJ/mol. ", "forms": [{"form": "[ZrCl(H₂O)₇]³⁺", "spin": "singlet", "shape": "dodecahedral", "donors": {"Cl": 1, "H₂O": 7}, "free_energy_kJ_per_mol": 0}, {"form": "[ZrCl(H₂O)₇]³⁺", "spin": "singlet", "shape": "square antiprismatic", "donors": {"Cl": 1, "H₂O": 7}, "free_energy_kJ_per_mol": 27}]}, "its_clusters_with_outer_waters": [{"hydrogen_bonds_given_to_the_outer_waters": 13, "hydrogen_bonds_taken_from_them": 0, "ωB97M-V_charge_on_them_e": 1.06, "B3LYP-D4_bonds_to_the_centre_Å": {"Cl": [2.546], "H₂O": [2.174, 2.198, 2.207, 2.24, 2.243, 2.289, 2.33]}, "ωB97M-V_chemical_potential_less_that_with_no_outer_waters_kJ_per_mol": -105.0}]}, {"species": "Cl⁻", "spin": "singlet", "ωB97M-V_most_negative_donor's_charge_e": -1.0, "ωB97M-V_levels_eV": {"highest filled": -8.9, "lowest empty": 2.17}, "ωB97M-V_dipole_D": 0.0, "ωB97M-V_SMD_solvation_energy_kJ_per_mol": -269.7, "CCSD_T1_diagnostic": 0.0066, "B3LYP-D4_zero_point_energy_kJ_per_mol": 0.0, "symmetry_number": 1, "its_clusters_with_outer_waters": [{"hydrogen_bonds_given_to_the_outer_waters": 0, "hydrogen_bonds_taken_from_them": 4, "ωB97M-V_charge_on_them_e": -0.25, "ωB97M-V_chemical_potential_less_that_with_no_outer_waters_kJ_per_mol": -32.2}, {"hydrogen_bonds_given_to_the_outer_waters": 0, "hydrogen_bonds_taken_from_them": 4, "ωB97M-V_charge_on_them_e": -0.27, "ωB97M-V_chemical_potential_less_that_with_no_outer_waters_kJ_per_mol": -30.5}, {"hydrogen_bonds_given_to_the_outer_waters": 0, "hydrogen_bonds_taken_from_them": 4, "ωB97M-V_charge_on_them_e": -0.26, "ωB97M-V_chemical_potential_less_that_with_no_outer_waters_kJ_per_mol": -31.9}]}, {"species": "[ZrCl₂(H₂O)₆]²⁺", "spin": "singlet", "coordination_number": 8, "shape": "dodecahedral", "bonds_to_the_centre": [{"donor": "Cl", "B3LYP-D4_lengths_Å": [2.473, 2.474], "ωB97M-V_bond_orders": [0.81, 0.81]}, {"donor": "H₂O", "B3LYP-D4_lengths_Å": [2.241, 2.245, 2.283, 2.288, 2.324, 2.333], "ωB97M-V_bond_orders": [0.39, 0.39, 0.38, 0.37, 0.33, 0.33]}], "ωB97M-V_charges_e": {"Zr": 1.6, "Cl, on average": -0.46, "H₂O, on average": 0.22}, "most_positive_proton": {"on": "O", "ωB97M-V_charge_e": 0.451, "B3LYP-D4_bond_length_Å": 0.972}, "ωB97M-V_levels_eV": {"highest filled": -10.788, "lowest empty": -0.107}, "ωB97M-V_dipole_D": 23.17, "ωB97M-V_SMD_solvation_energy_kJ_per_mol": -1040.3, "CCSD_T1_diagnostic": 0.0146, "B3LYP-D4_zero_point_energy_kJ_per_mol": 404.6, "symmetry_number": 1.0, "searched": {"relaxations by the learned potential": 264, "constitutions ranked by DFT": 18, "forms that DFT began to relax": 6}, "other_forms": [{"form": "[ZrCl₂(H₂O)₅]²⁺", "spin": "singlet", "shape": "pentagonal bipyramidal", "donors": {"Cl": 2, "H₂O": 5}, "free_energy_above_it_with_no_outer_waters_kJ_per_mol": {"ωB97M-V": 4.7, "PBE0-D3(BJ)": -2.8, "r²SCAN-D4": 2.8, "LC-ωPBE-D3(BJ)": -0.3}}], "B3LYP-D4_harmonic_wavenumbers_cm⁻¹": "46 79 110 124 150 167 175 192 193 199 207 216 226 237 244 250 258 268 270 283 290 304 310 322 336 340 360 388 402 408 428 473 520 634 642 662 700 748 792 1542 1547 1593 1594 1608 1633 3721 3722 3723 3724 3726 3728 3802 3803 3804 3805 3810 3810", "B3LYP-D4_atoms_Å": "Zr 0.000 0.000 0.000; Cl -2.384 -0.158 -0.644; Cl 0.861 -1.800 -1.461; O -1.160 0.370 1.990; O -0.534 -1.965 1.043; O 1.489 -0.259 1.655; O -0.182 1.064 -2.012; O 0.032 2.198 0.457; O 2.060 0.794 -0.727; H -0.863 -1.891 1.955; H 0.170 2.531 1.360; H -0.683 0.779 2.733; H 0.592 1.570 -2.314; H 2.476 1.535 -0.254; H 2.184 0.397 1.832; H 0.060 -2.733 1.004; H -0.980 1.559 -2.260; H 2.765 0.153 -0.921; H 0.422 2.846 -0.155; H -2.024 0.812 1.939; H 1.260 -0.680 2.502", "its_clusters_with_outer_waters": [{"hydrogen_bonds_given_to_the_outer_waters": 9, "hydrogen_bonds_taken_from_them": 1, "ωB97M-V_charge_on_them_e": 0.74, "B3LYP-D4_bonds_to_the_centre_Å": {"Cl": [2.508, 2.559], "H₂O": [2.18, 2.185, 2.271, 2.281, 2.289, 2.408]}, "ωB97M-V_chemical_potential_less_that_with_no_outer_waters_kJ_per_mol": -62.8}], "the_first_cluster's_B3LYP-D4_atoms_Å": "Zr 0.000 0.000 0.000; Cl -2.418 0.040 -0.662; Cl 0.773 -1.777 -1.672; O -1.095 0.280 1.981; O -0.689 -2.010 0.852; O 1.539 -0.541 1.454; O -0.096 1.165 -1.946; O 0.269 2.069 0.633; O 2.163 0.702 -0.794; H -1.223 -1.839 1.646; H 0.563 2.239 1.571; H -0.580 0.254 2.830; H 0.811 1.433 -2.176; H 2.712 1.096 -0.075; H 2.285 0.092 1.576; H -0.057 -2.746 1.096; H -0.640 2.007 -1.995; H 2.691 -0.021 -1.170; H 0.615 2.830 0.082; H -1.688 1.077 2.046; H 1.484 -1.113 2.278; O 1.604 -2.039 3.603; H 2.588 -2.081 3.729; H 1.346 -2.873 3.152; O -2.590 2.488 2.237; H -3.540 2.368 2.074; H -2.301 3.110 1.549; O -1.183 3.565 -2.111; H -0.400 3.962 -1.675; H -1.926 3.749 -1.516; O 3.117 -3.181 0.145; H 2.552 -2.687 -0.482; H 3.548 -2.491 0.674; O 0.271 0.228 4.321; H -0.257 0.207 5.133; H 0.730 -0.642 4.256; O 3.371 1.529 1.513; H 4.161 1.161 1.975; H 2.799 1.963 2.187; O 1.305 2.437 3.067; H 1.181 3.266 3.552; H 0.979 1.714 3.654; O 3.803 3.732 -0.216; H 4.311 3.411 -0.978; H 3.762 2.968 0.402; O 1.170 4.204 -0.651; H 2.154 4.068 -0.589; H 0.988 4.977 -0.095; O 4.298 -2.016 3.903; H 4.738 -2.787 3.514; H 4.724 -1.237 3.477; O 5.472 0.256 2.738; H 6.143 0.002 2.082; H 5.959 0.770 3.402; O 0.986 -3.916 1.676; H 1.807 -3.796 1.134; H 0.730 -4.847 1.591"}], "run_times": ["a search by a learned potential (OrbMol-v2, with a cheap continuum), with single points by B3LYP-D4 in C-PCM water in PySCF, 3 runs (3 to 26 atoms): 18 to 312 s each on 8 vCPUs (AMD EPYC, Intel Xeon).", "relaxation of the likeliest forms by B3LYP-D4 in C-PCM water, in PySCF, 3 runs (18 to 26 atoms): 155 to 1,071 s each on 8 vCPUs (AMD EPYC).", "a search by a learned potential (OrbMol-v2, with a cheap continuum), with single points and forces by B3LYP-D4 in C-PCM water in PySCF, 2 runs (23 to 24 atoms): 254 to 332 s each on 8 vCPUs (AMD EPYC, Intel Xeon).", "relaxation of the likeliest forms by B3LYP-D4 in C-PCM water, in PySCF (3 atoms): 17 s on 4 vCPUs (AMD EPYC).", "vibrations by B3LYP-D4 in C-PCM water, in PySCF (3 atoms): 5 s on 4 vCPUs (AMD EPYC).", "def2-TZVPD single points in PySCF, in four functionals in SMD water, and in ωB97M-V also in C-PCM and a vacuum, 11 runs (1 to 26 atoms): 9 to 899 s each on 4 vCPUs (AMD EPYC, Intel Xeon).", "vibrations by B3LYP-D4 in C-PCM water, in PySCF, 6 runs (18 to 26 atoms): 277 to 753 s each on 16 vCPUs (AMD EPYC, Intel Xeon).", "a search of outer waters by a learned potential (OrbMol-v2, with a cheap continuum), 6 runs (37 to 62 atoms): 419 to 1,264 s each on 32 vCPUs (AMD EPYC).", "relaxation with outer waters by B3LYP-D4 in C-PCM water, in PySCF, 9 runs (37 to 62 atoms): 310 to 2,671 s each on 16 vCPUs (AMD EPYC, Intel Xeon).", "a search of outer waters by a learned potential (OrbMol-v2, with a cheap continuum), with a closed-shell stand-in for the centre, 3 runs (57 to 62 atoms): 1,614 to 2,317 s each on 32 vCPUs (AMD EPYC).", "def2-TZVPD single points in PySCF, in three functionals in SMD water, 3 runs (57 to 62 atoms): 872 to 930 s each on 32 vCPUs (AMD EPYC).", "vibrations with outer waters by B3LYP-D4 in C-PCM water, in PySCF, 9 runs (37 to 59 atoms): 642 to 2,838 s each on 32 vCPUs (AMD EPYC, Intel Xeon).", "single point by B3LYP-D4 in C-PCM water, in PySCF (1 atoms): 11 s on 4 vCPUs (AMD EPYC).", "def2-TZVPD single points in PySCF, in three functionals in SMD water, 3 runs (37 atoms): 535 to 639 s each on 8 vCPUs (AMD EPYC, Intel Xeon)."]}